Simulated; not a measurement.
{"molecule": "ScEtCl2", "what": "How dichloro(ethyl)scandium ionises, takes up an electron and breaks into ions, in the gas", "formula": "C2H5Cl2Sc", "ligands": {"Et": "ethyl"}, "about": "Each species is calculated as one molecule in vacuum, in its lowest form found. Molecules are chosen to fill series, and some have never been made.", "note": "ScEtCl2 has 1 further Sc–C contact at a bonding distance (2.51 Å) and 1 further Sc–H contact at a bonding distance (2.12 Å).", "series": ["The ions of MEtCl2, in the gas", "The ions of ScCl2X, in the gas", "The ions of ScEt₃₋ₙClₙ, in the gas", "Ions by the loss of Et from MEtCl2, in the gas", "Ions by the loss of X from ScCl2X, in the gas", "Ions by the loss of Cl from MEtCl2, in the gas", "Ions by the loss of Cl from ScCl2X, in the gas"], "method": {"program": "PySCF 2.15.1, with density fitting. Our own code converges most of its orbitals, by direct minimisation, moves the atoms, and does some of its sums in a faster order.", "structures": "Relaxed in ωB97X-D3(BJ) and def2-TZVP (def2-SVP on C and H past 12 atoms), with core potentials beyond Kr, and with diffuse s and p functions for an anion. Differences of its forces gave the harmonic vibrations. Hirshfeld's charges and spins rest on spherical, spin-restricted Hartree–Fock atoms in their ground configurations, with fractional fillings.", "search": "A neutral's shapes, conformers and spins were searched with the learned potential OrbMol-v2, and then with DFT. Each ion was relaxed in its likely spins, first in def2-SVP, from the neutral's structure, from forms that the potential proposed and, with up to 8 atoms, from stretched and bent ones. It's the lowest form that any start reached, even if its bonds changed. Other isomers weren't searched for, and may lie lower.", "energies": "Differences of single points on those structures, with all electrons and scalar relativity (X2C), in x2c-TZVPPall with diffuse s, p and d functions (on H, x2c-TZVPall with a diffuse s). Each electronic state is the lowest found in ωB97X-D3(BJ), and the other methods start from it. Open shells are unrestricted, and so is a singlet where that was found to lower it. The main method is ωB97M-V, whose VV10 term is added after convergence, and B2GP-PLYP is a double hybrid. Each species has the spin that is lowest in ωB97M-V, unless all three other functionals put another lower. PBE0, and r²SCAN more so, tend to spread a hole or an extra electron too widely, which makes such ions too stable. An anion counts only if it holds its electron, in ωB97M-V and at its own structure, since the energy of one that doesn't depends on the basis.", "CCSD(T)": "On BHandHLYP's determinant of the same state, in x2c-QZVPPall with diffuse s to f functions (on H, x2c-TZVPPall with diffuse s and p). The empty orbitals are cut to the natural ones with fillings over about 10⁻⁴, and MP2 adds the rest. The valence is correlated, with the outer core of groups 1 to 12 and the filled d shell of groups 13 and 14. It isn't extrapolated to a complete basis.", "shared_terms": "Every method's value includes the same spin–orbit shift, from two-component X2C with Boettger's screening, in a split-valence basis, with 30% exact and 70% non-collinear Slater exchange, whose spin part is scaled where a transition metal's spin would otherwise change. In tests that scaling itself lowered a state by up to 0.14 eV (2% of an ionisation energy), and which states had it isn't recorded. The shift can also miss much of a degenerate level's lowering, which matters most in small radicals of heavy metals. Adiabatic values and thresholds are for 0 K, with the same unscaled zero-point energies. Vertical ones have none. An affinity is positive where the anion lies below the neutral.", "neutrals_whose_search_was_refined_in_PBE0-D3(BJ)_in_dft": ["ScEtCl2", "ScCl2", "C2H5"]}, "checks_against_measurements": ["On 24 measured vertical ionisation energies of transition metals' compounds (d⁰ and d¹⁰ halides and oxides, metallocenes and two carbonyls), ωB97M-V is off by a mean of 0.22 eV (2.3%), which passes the limit of 5% that was set beforehand, as do its trends. It had no case like this one, so this counts as unchecked.", "On 23 measured adiabatic ionisation energies of transition metals' compounds (small oxides, carbonyls, Cp compounds and three monofluorides), ωB97M-V is off by a mean of 0.22 eV (2.9%), which passes the limit of 5% that was set beforehand, as do its trends. It had no case like this one, so this counts as unchecked.", "On 36 measured adiabatic electron affinities of transition metals' compounds (mostly oxides and carbonyls, with only two halides), ωB97M-V is off by a mean of 0.20 eV (9.8%), which passes the limit of 12% that was set beforehand, as do its trends. It had no case like this one, so this counts as unchecked.", "On 14 measured vertical detachment energies (two thirds of them of metal halides' closed-shell anions), ωB97M-V is off by a mean of 0.13 eV (2.7%), but that is too few to judge. It gave no value for 1 more. Its mean signed error is -2.0%, and its largest is 0.22 eV. Its differences between related molecules are 17% off, and 5 of the 5 that are clearly not zero have the right sign. The other methods' mean errors are PBE0-D3(BJ) 11.1% on 14, r²SCAN-D4 15.0% on 14, B2GP-PLYP-D3(BJ) 5.4% on 14, CCSD(T) 1.2% on 14.", "On 16 measured thresholds of dissociative ionisation (of halomethanes, three hydrides and three carbonyls), ωB97M-V is off by a mean of 0.25 eV (2.1%), which passes the limit of 3% that was set beforehand, as do its trends. It had no case like this one, so this counts as unchecked.", "Vertical affinities and the other thresholds have no check of their own."], "check_of_the_search": "120 of these molecules, of up to 25 atoms, were drawn at random and calculated again from other starts, with twice the search. Of 63 main-group ones, 59 kept their ionisation energies and adiabatic affinity within 0.05 eV (about 0.5% of an ionisation energy), and in 1 a value changed by over 0.2 eV or only one search found the ion. Of 57 with a transition metal, 54 kept their ionisation energies and adiabatic affinity within 0.05 eV (about 0.5% of an ionisation energy), and in none a value changed by over 0.2 eV or only one search found the ion.", "check_in_a_second_code": "Psi4 1.11 repeated ωB97M-V's single points for 56 small molecules drawn at random, from its own first guess and with no search for the electronic state. Of 99 adiabatic ionisation energies and affinities, 88 agree within 0.02 eV (about 0.2% of an ionisation energy, or 1% of an affinity), and 9 differ by over 0.1 eV. In 8 of those Psi4's total energies are the higher, as they would be if it stopped in a higher state. The median difference is 0.3 meV. ", "doubts": ["Some of these results are doubtful; see the notes after them."], "ionisation": {"vertical_ionisation_energy": {"eV": {"ωB97M-V": 9.4, "PBE0-D3(BJ)": 9.22, "r²SCAN-D4": 9.07, "B2GP-PLYP-D3(BJ)": 9.28, "CCSD(T)": 9.36}, "agreement": "They agree on its sign, and span 0.33 eV (4% of ωB97M-V's).", "of_which_eV": {"spin–orbit": 0.0}}, "adiabatic_ionisation_energy": {"eV": {"ωB97M-V": 8.5, "PBE0-D3(BJ)": 8.34, "r²SCAN-D4": 8.22, "B2GP-PLYP-D3(BJ)": 8.41, "CCSD(T)": 8.5}, "agreement": "They agree on its sign, and span 0.28 eV (3% of ωB97M-V's).", "of_which_eV": {"zero-point": -0.03, "spin–orbit": 0.0}}, "the_ion's_relaxation_from_the_neutral's_structure_in_ωB97M-V_eV": -0.86, "the_orbital_that_is_emptied_in_ωB97M-V": {"percent_on": {"C 2p": 67, "Sc 3d": 14, "H 1s": 8, "beyond the free atoms' filled and partly filled shells": 5}, "rms_radius_Å": 1.5, "without_that_electron_it_is_a": "doublet"}}, "attachment": {"vertical_electron_affinity": {"eV": {"ωB97M-V": 0.68, "PBE0-D3(BJ)": 0.74, "r²SCAN-D4": 0.75, "B2GP-PLYP-D3(BJ)": 0.63, "CCSD(T)": 0.65}, "agreement": "They agree on its sign, and span 0.12 eV (18% of ωB97M-V's).", "of_which_eV": {"spin–orbit": 0.0}}, "adiabatic_electron_affinity": {"the_ion_is": "rearranged", "eV": {"ωB97M-V": 1.21, "PBE0-D3(BJ)": 1.18, "r²SCAN-D4": 1.16, "B2GP-PLYP-D3(BJ)": 1.11, "CCSD(T)": 1.08}, "agreement": "They agree on its sign, and span 0.13 eV (11% of ωB97M-V's).", "of_which_eV": {"zero-point": 0.05, "spin–orbit": 0.0}}, "anion's_vertical_detachment_energy": {"the_ion_is": "rearranged", "eV": {"ωB97M-V": 1.6, "PBE0-D3(BJ)": 1.59, "r²SCAN-D4": 1.58, "B2GP-PLYP-D3(BJ)": 1.51, "CCSD(T)": 1.51}, "agreement": "They agree on its sign, and span 0.09 eV (6% of ωB97M-V's).", "of_which_eV": {"spin–orbit": 0.0}}, "the_ion's_relaxation_from_the_neutral's_structure_in_ωB97M-V_eV": -0.48, "the_extra_electron's_orbital_in_the_relaxed_anion_in_ωB97M-V": {"percent_on": {"Sc 3d": 59, "Sc 4s": 26, "beyond the free atoms' filled and partly filled shells": 15}, "rms_radius_Å": 1.7, "without_that_electron_it_is_a": "singlet"}, "notes": ["ScEtCl2⁻ has 1 stretched or broken Sc–H bond (3.38 Å).", "A spectrum is unlikely to show the adiabatic value, since that form is so unlike the neutral, and a barrier may lie between them."]}, "breaking": {"a_threshold_is": "The least energy that an electron has to bring, for two parts at rest in their lowest forms. An ion can appear later than that, since no barrier or rate of breaking is calculated, and attachment happens only at the molecule's resonances, which aren't calculated either. A negative threshold means that the step gives out energy. To break a bond into neutrals or an ion pair, an electron usually has to excite the molecule first, which can take several eV more than the energy given. Only the breaks that are listed were calculated, and another, such as one within a ligand or the loss of H2 or HX, may need less.", "breaks": [{"parts": [{"species": "ScCl2", "name": "scandium dichloride", "spins": {"ScCl2": "doublet", "ScCl2⁺": "singlet", "ScCl2⁻": "singlet"}, "in_ωB97M-V_eV": {"adiabatic ionisation energy": 7.17, "adiabatic electron affinity": 1.57}}, {"species": "C2H5", "name": "ethyl radical", "spins": {"C2H5": "doublet", "C2H5⁺": "singlet", "C2H5⁻": "singlet"}, "in_ωB97M-V_eV": {"adiabatic ionisation energy": 7.99, "adiabatic electron affinity": -0.24}}], "thresholds": [{"bond dissociation energy at 0 K": "ScEtCl2 → ScCl2 + C2H5", "eV": {"ωB97M-V": 2.85, "PBE0-D3(BJ)": 2.89, "r²SCAN-D4": 2.82, "B2GP-PLYP-D3(BJ)": 3.01, "CCSD(T)": 3.24}, "agreement": "They agree on its sign, and span 0.42 eV (15% of ωB97M-V's).", "of_which_eV": {"zero-point": -0.11, "spin–orbit": 0.0}}, {"dissociative ionisation": "e⁻ + ScEtCl2 → ScCl2⁺ + C2H5 + 2 e⁻", "eV": {"ωB97M-V": 10.02, "PBE0-D3(BJ)": 9.91, "r²SCAN-D4": 9.75, "B2GP-PLYP-D3(BJ)": 10.02, "CCSD(T)": 10.16}, "agreement": "They agree on its sign, and span 0.41 eV (4% of ωB97M-V's).", "of_which_eV": {"zero-point": -0.1, "spin–orbit": 0.0}, "dissociation_energy_of_ScEtCl2⁺_into_these_in_ωB97M-V_eV": 1.52}, {"dissociative ionisation": "e⁻ + ScEtCl2 → ScCl2 + C2H5⁺ + 2 e⁻", "eV": {"ωB97M-V": 10.85, "PBE0-D3(BJ)": 11.06, "r²SCAN-D4": 11.1, "B2GP-PLYP-D3(BJ)": 11.1, "CCSD(T)": 11.33}, "agreement": "They agree on its sign, and span 0.48 eV (4% of ωB97M-V's).", "of_which_eV": {"zero-point": -0.08, "spin–orbit": 0.0}, "dissociation_energy_of_ScEtCl2⁺_into_these_in_ωB97M-V_eV": 2.34}, {"dissociative attachment": "e⁻ + ScEtCl2 → ScCl2⁻ + C2H5", "eV": {"ωB97M-V": 1.28, "PBE0-D3(BJ)": 1.4, "r²SCAN-D4": 1.38, "B2GP-PLYP-D3(BJ)": 1.38, "CCSD(T)": 1.48}, "agreement": "They agree on its sign, and span 0.20 eV (16% of ωB97M-V's).", "of_which_eV": {"zero-point": -0.12, "spin–orbit": 0.0}, "dissociation_energy_of_ScEtCl2⁻_into_these_in_ωB97M-V_eV": 2.49}, {"dissociative attachment": "e⁻ + ScEtCl2 → ScCl2 + C2H5⁻", "eV": {"ωB97M-V": 3.1, "PBE0-D3(BJ)": 3.28, "r²SCAN-D4": 3.26, "B2GP-PLYP-D3(BJ)": 3.35, "CCSD(T)": 3.46}, "agreement": "They agree on its sign, and span 0.36 eV (12% of ωB97M-V's).", "of_which_eV": {"zero-point": -0.15, "spin–orbit": 0.0}, "dissociation_energy_of_ScEtCl2⁻_into_these_in_ωB97M-V_eV": 4.3}, {"ion pair": "e⁻ + ScEtCl2 → ScCl2⁻ + C2H5⁺ + e⁻", "eV": {"ωB97M-V": 9.28, "PBE0-D3(BJ)": 9.56, "r²SCAN-D4": 9.66, "B2GP-PLYP-D3(BJ)": 9.47, "CCSD(T)": 9.57}, "agreement": "They agree on its sign, and span 0.38 eV (4% of ωB97M-V's).", "of_which_eV": {"zero-point": -0.09, "spin–orbit": 0.0}}]}, {"parts": [{"species": "ScEtCl", "name": "chloro(ethyl)scandium", "spins": {"ScEtCl": "doublet", "ScEtCl⁺": "singlet", "ScEtCl⁻": "singlet"}, "in_ωB97M-V_eV": {"adiabatic ionisation energy": 6.13, "adiabatic electron affinity": 0.98}, "notes": ["ScEtCl has 1 further Sc–C contact at a bonding distance (2.42 Å)."]}, {"species": "Cl", "name": "chlorine atom", "spins": {"Cl": "doublet", "Cl⁺": "triplet", "Cl⁻": "singlet"}, "in_ωB97M-V_eV": {"adiabatic ionisation energy": 12.99, "adiabatic electron affinity": 3.59}}], "thresholds": [{"bond dissociation energy at 0 K": "ScEtCl2 → ScEtCl + Cl", "eV": {"ωB97M-V": 5.38, "PBE0-D3(BJ)": 5.34, "r²SCAN-D4": 5.42, "B2GP-PLYP-D3(BJ)": 5.46, "CCSD(T)": 5.51}, "agreement": "They agree on its sign, and span 0.17 eV (3% of ωB97M-V's).", "of_which_eV": {"zero-point": -0.06, "spin–orbit": -0.04}}, {"dissociative ionisation": "e⁻ + ScEtCl2 → ScEtCl⁺ + Cl + 2 e⁻", "eV": {"ωB97M-V": 11.51, "PBE0-D3(BJ)": 11.45, "r²SCAN-D4": 11.48, "B2GP-PLYP-D3(BJ)": 11.58, "CCSD(T)": 11.63}, "agreement": "They agree on its sign, and span 0.18 eV (2% of ωB97M-V's).", "of_which_eV": {"zero-point": -0.03, "spin–orbit": -0.04}, "dissociation_energy_of_ScEtCl2⁺_into_these_in_ωB97M-V_eV": 3.01}, {"dissociative ionisation": "e⁻ + ScEtCl2 → ScEtCl + Cl⁺ + 2 e⁻", "eV": {"ωB97M-V": 18.37, "PBE0-D3(BJ)": 18.31, "r²SCAN-D4": 18.45, "B2GP-PLYP-D3(BJ)": 18.34, "CCSD(T)": 18.41}, "agreement": "They agree on its sign, and span 0.14 eV (1% of ωB97M-V's).", "of_which_eV": {"zero-point": -0.06, "spin–orbit": -0.01}, "dissociation_energy_of_ScEtCl2⁺_into_these_in_ωB97M-V_eV": 9.87}, {"dissociative attachment": "e⁻ + ScEtCl2 → ScEtCl⁻ + Cl", "eV": {"ωB97M-V": 4.41, "PBE0-D3(BJ)": 4.4, "r²SCAN-D4": 4.51, "B2GP-PLYP-D3(BJ)": 4.45, "CCSD(T)": 4.39}, "agreement": "They agree on its sign, and span 0.12 eV (3% of ωB97M-V's).", "of_which_eV": {"zero-point": -0.08, "spin–orbit": -0.04}, "dissociation_energy_of_ScEtCl2⁻_into_these_in_ωB97M-V_eV": 5.61}, {"dissociative attachment": "e⁻ + ScEtCl2 → ScEtCl + Cl⁻", "eV": {"ωB97M-V": 1.8, "PBE0-D3(BJ)": 1.82, "r²SCAN-D4": 1.85, "B2GP-PLYP-D3(BJ)": 1.95, "CCSD(T)": 1.99}, "agreement": "They agree on its sign, and span 0.19 eV (11% of ωB97M-V's).", "of_which_eV": {"zero-point": -0.06, "spin–orbit": 0.0}, "dissociation_energy_of_ScEtCl2⁻_into_these_in_ωB97M-V_eV": 3.01}, {"ion pair": "e⁻ + ScEtCl2 → ScEtCl⁺ + Cl⁻ + e⁻", "eV": {"ωB97M-V": 7.93, "PBE0-D3(BJ)": 7.93, "r²SCAN-D4": 7.91, "B2GP-PLYP-D3(BJ)": 8.08, "CCSD(T)": 8.11}, "agreement": "They agree on its sign, and span 0.20 eV (3% of ωB97M-V's).", "of_which_eV": {"zero-point": -0.03, "spin–orbit": 0.0}}]}], "notes": ["In ωB97M-V the lowest dissociative ionisation here is e⁻ + ScEtCl2 → ScCl2⁺ + C2H5 + 2 e⁻, at 10.02 eV. It's the lowest in the other methods too.", "In ωB97M-V the lowest dissociative attachment here is e⁻ + ScEtCl2 → ScCl2⁻ + C2H5, at 1.28 eV. It's the lowest in the other methods too."]}, "structures": [{"species": "ScEtCl2", "spin": "singlet", "in_ωB97X-D3(BJ)": {"parts": [{"part": "Sc", "count": 1, "Hirshfeld_charge_e": 0.62}, {"part": "Et", "count": 1, "distances_Å": {"Sc–C": 2.113}, "Hirshfeld_charge_e": -0.07}, {"part": "Cl", "count": 2, "distances_Å": {"Sc–Cl": 2.304}, "Hirshfeld_charge_e": -0.28}], "angles_degrees": {"C–Sc–Cl": [115], "Cl–Sc–Cl": [130]}, "zero_point_energy_eV": 1.791, "atoms_Å": "Sc 0.000 0.000 0.000; C -2.405 0.550 0.441; C -1.632 -0.494 1.247; H -2.710 1.415 1.029; H -3.267 0.146 -0.089; H -1.813 1.028 -0.403; H -2.044 -1.497 1.133; H -1.551 -0.230 2.301; Cl 0.240 -1.337 -1.862; Cl 1.357 1.690 0.783"}}, {"species": "ScEtCl2⁺", "spin": "doublet", "⟨S²⟩_in_ωB97M-V": 0.75, "starts_relaxed": {"by the learned potential": 22, "by DFT": 2}, "in_ωB97X-D3(BJ)": {"parts": [{"part": "Sc", "count": 1, "Hirshfeld_charge_e": 0.79, "Hirshfeld_spin": 0.17}, {"part": "Et", "count": 1, "distances_Å": {"Sc–C": 2.441}, "Hirshfeld_charge_e": 0.47, "Hirshfeld_spin": 0.83}, {"part": "Cl", "count": 2, "distances_Å": {"Sc–Cl": 2.216}, "Hirshfeld_charge_e": -0.13, "Hirshfeld_spin": 0.0}], "angles_degrees": {"C–Sc–Cl": [117, 118], "Cl–Sc–Cl": [125]}, "zero_point_energy_eV": 1.758, "atoms_Å": "Sc 0.000 0.000 0.000; C 1.909 1.068 -1.174; C 2.364 -0.223 -0.567; H 2.762 1.539 -1.686; H 1.159 0.945 -1.974; H 1.601 1.825 -0.433; H 2.461 -1.106 -1.195; H 2.908 -0.210 0.374; Cl -1.495 -0.662 -1.495; Cl -0.473 1.142 1.838"}}, {"species": "ScEtCl2⁻", "spin": "doublet", "⟨S²⟩_in_ωB97M-V": 0.75, "starts_relaxed": {"by the learned potential": 22, "by DFT": 3}, "in_ωB97X-D3(BJ)": {"parts": [{"part": "Sc", "count": 1, "Hirshfeld_charge_e": 0.23, "Hirshfeld_spin": 0.93}, {"part": "Et", "count": 1, "distances_Å": {"Sc–C": 2.257}, "Hirshfeld_charge_e": -0.41, "Hirshfeld_spin": 0.04}, {"part": "Cl", "count": 2, "distances_Å": {"Sc–Cl": 2.416}, "Hirshfeld_charge_e": -0.41, "Hirshfeld_spin": 0.02}], "angles_degrees": {"C–Sc–Cl": [116, 117], "Cl–Sc–Cl": [127]}, "zero_point_energy_eV": 1.745, "atoms_Å": "Sc 0.000 0.000 0.000; C -2.573 0.696 1.817; C -1.729 -0.503 1.361; H -1.962 1.431 2.354; H -3.413 0.435 2.480; H -3.000 1.231 0.959; H -2.372 -1.236 0.846; H -1.332 -1.035 2.241; Cl 1.337 -1.866 -0.753; Cl 0.307 2.330 -0.558"}}], "notes_on_the_results": {"doubts": ["ωB97M-V is 0.48 eV from CCSD(T) for e⁻ + ScEtCl2 → ScCl2 + C2H5⁺ + 2 e⁻ (and over 0.35 eV for 2 more thresholds), so the main value is unsure.", "In the reference determinant of CCSD(T), ScCl2⁻ is a mixture of spins (⟨S²⟩ is 0.34, against 0.00 for a pure singlet), which makes CCSD(T) less sure.", "In the reference determinant of CCSD(T), ScEtCl⁻ is a mixture of spins (⟨S²⟩ is 0.57, against 0.00 for a pure singlet), which makes CCSD(T) less sure."]}, "run_times": ["ωB97X-D3(BJ) relaxations of a neutral species, with its vibrations, and its single points in four functionals and with spin–orbit coupling, and its ions at that structure, its Hartree–Fock orbitals and its dipole in small fields, in PySCF, 5 runs (1 to 10 atoms): 20 to 1,110 s each on 4 vCPUs (AMD EPYC).", "CCSD(T) in a quadruple-zeta basis, in PySCF, 6 runs (10 atoms): 201 to 2,900 s each on 16 vCPUs (AMD EPYC, Intel Xeon).", "search over the ions' shapes, conformers and spins, with the learned potential OrbMol-v2, 4 runs (3 to 10 atoms): 20 to 63 s each on 4 vCPUs (AMD EPYC).", "ωB97X-D3(BJ) relaxations of a cation, with its vibrations, and its single points in four functionals and with spin–orbit coupling, in PySCF, 5 runs (1 to 10 atoms): 14 to 1,121 s each on 4 vCPUs (AMD EPYC).", "ωB97X-D3(BJ) relaxations of an anion, with its vibrations, and its single points in four functionals and with spin–orbit coupling, in PySCF, 5 runs (1 to 10 atoms): 13 to 1,774 s each on 4 vCPUs (AMD EPYC, Intel Xeon).", "CCSD(T) in a quadruple-zeta basis, in PySCF, 9 runs (3 to 9 atoms): 49 to 1,241 s each on 8 vCPUs (AMD EPYC, Intel Xeon).", "CCSD(T) in a quadruple-zeta basis, in PySCF, 6 runs (1 to 7 atoms): 6 to 39 s each on 4 vCPUs (AMD EPYC).", "search over shapes, conformers and spins, with the learned potential OrbMol-v2 (9 atoms): 26 s on 4 vCPUs (AMD EPYC)."]}